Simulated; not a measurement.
{"material": "amorphous SiO₂/largely crystalline HfO₂ with an oxide layer of 75% Sn and 25% Al", "family": "dipole layers between amorphous silica and largely crystalline hafnia", "design": {"dopant": "Sn", "codopant": "Al", "share": 25}, "added_cations_1e14_per_cm2": {"Al": 1.81, "Sn": 5.44}, "method": "Learned potentials made this structure. NEP89 quenched the two films, and PET-MAD relaxed them, and then, with every mass set to 25 u, melted the middle of the stack at 5000 K, held it at 3200 K for 4.5 ps, cooled it to 1400 K in 9 ps and then to 100 K, and relaxed it. r²SCAN at 500 eV (PAW, Γ point, dipole correction) then relaxed it for up to 12 steps, towards 0.12 eV/Å. Atoms tagged 0 stayed where the potentials put them, and those tagged 2 moved as one body. The undoped stacks' and crystalline oxides' values were calculated beforehand in the DFT code, with the same PAW files. A threshold shift is the vacuum step of a blank, which is the same stack with a layer of HfO₂, less this stack's.", "check_against_measurements": "This method missed its check: for six elements, differences between mean shifts were 0.32 V off, where 0.25 was allowed and predicting no change gives 0.44. That supports a large change's direction, and not its size. The other quantities are unchecked. Measured with Al alone, in other stacks: +40 mV for each 10¹⁴/cm² (Suarez-Segovia et al., IEEE Electron Device Letters), and +0.12 V for 0.56 nm of its oxide (Zheng et al., IEEE Transactions on Electron Devices, 2022). No measured shift was compared for Sn.", "limits": "There is no silicon channel, gate metal or fixed charge, and the layer was put at the interface by hand. The potentials have no explicit long-range electrostatics. PET-MAD's energies favour large dipoles more than r²SCAN's do, so it probably exaggerates differences between layers. The slab's free faces can set its gap. The melt's height is fixed by an assumed volume for each oxide, which the added thickness mostly repeats.", "note": "This is one small glass. Its step scatters from glass to glass by 0.6 to 1.2 V, depending on the layer, so only the mean of many is a prediction. A state's shares are as the DFT code divides it among the atoms, and another division would give other shares.", "zero_of_the_shifts": "The blank only adds HfO₂ to HfO₂, which should shift nothing, yet its vacuum step lies 0.26 ± 0.05 V from that of the stack with no layer, for an unknown cause. So the zero of these shifts is unsure by about that much, and those from the blank were mostly more negative than the measured ones.", "threshold_shift_of_all_cells_V": {"mean": 0.015, "standard_error": 0.067, "cells": 117, "mean_from_the_stack_with_no_layer": 0.282}, "r2SCAN": {"vacuum_step_hafnia_less_silica_eV": -1.675, "slab_gap_eV": 2.748, "highest_filled_state_shares": {"O": 0.96, "Si": 0.01, "Hf": 0.01, "Sn": 0.02, "Al": 0.0}, "lowest_empty_state_shares": {"O": 0.6, "Si": 0.03, "Hf": 0.03, "Sn": 0.32, "Al": 0.01}, "threshold_shift_V": -0.231, "largest_force_left_eV_per_angstrom": 0.099, "dopants": {"Al": {"effective_coordination_number": 3.8, "oxygen_bond_angstrom": 1.763, "share_of_its_oxygens_on_Si": 0.38, "share_of_its_oxygens_on_Hf": 0.5}, "Sn": {"effective_coordination_number": 4.79, "oxygen_bond_angstrom": 2.018, "share_of_its_oxygens_on_Si": 0.42, "share_of_its_oxygens_on_Hf": 0.46}}, "Si_O_Si_bridges": 41, "oxygens_on_one_Si": 14, "O_O_bonds": 0}, "structure_from_the_learned_potentials": {"cell_angstrom": [10.5, 10.5, 30.0], "elements": "O O O O O Si O Si O O O O Si O Si O Si O Si O O O O Si O Si Si Si O Si O O O Si O Si Si O Si Si O O Si O O Si O Si O O O O O O O Si Si O O O O Si O O O O O O Si O O Si O Hf O O O O Hf Hf O O Hf O O Hf O O Hf O Hf O O O O O Hf O Hf O O O O O O O Hf O O O Hf Hf Hf O O Hf O Hf Hf O O O Hf Hf Hf O O O O O O Hf Hf Hf O O Hf O O O O O O Hf Sn O O O O O Sn Al O Sn Sn O O Sn O O O O O Al Sn O O", "tags": "00010111010101100110000000010110111000000010110111001100010111111011110112222121121122112121222212112222122121122112121222111122211211121111121211111111111111111111111", "positions_angstrom": [[1.98, 3.914, 8.258], [7.871, 2.614, 8.376], [5.545, 5.747, 6.88], [5.151, 7.96, 10.675], [4.013, 0.08, 6.3], [2.54, 2.217, 11.57], [5.056, 4.729, 11.292], [0.754, 4.515, 12.003], [9.98, 6.447, 5.498], [7.176, 9.366, 15.459], [4.756, 4.007, 8.648], [6.664, 1.022, 12.506], [0.583, 4.335, 8.988], [7.24, 9.47, 10.11], [1.038, 5.139, 14.676], [0.914, 9.46, 9.237], [7.845, 2.907, 6.761], [1.263, 2.994, 12.204], [2.183, 10.269, 9.818], [8.814, 4.104, 6.24], [8.344, 1.584, 5.925], [6.611, 7.559, 8.557], [1.002, 4.284, 5.844], [5.262, 9.753, 6.916], [1.362, 9.98, 6.724], [8.335, 0.04, 6.448], [10.143, 5.045, 6.338], [4.364, 1.303, 15.973], [5.351, 8.254, 6.292], [5.962, 4.984, 12.597], [9.007, 10.183, 12.21], [2.798, 0.661, 8.551], [9.57, 4.665, 12.334], [8.283, 1.123, 12.286], [3.888, 1.93, 12.477], [9.176, 7.733, 6.136], [5.084, 4.227, 7.078], [10.095, 8.07, 7.433], [2.203, 3.553, 6.67], [0.196, 9.522, 7.789], [6.27, 3.27, 6.51], [4.989, 9.603, 8.503], [5.266, 1.324, 11.76], [9.394, 0.018, 7.703], [8.539, 2.031, 10.952], [4.643, 3.607, 10.184], [2.123, 1.965, 6.365], [4.166, 8.973, 11.512], [0.394, 9.172, 15.914], [5.594, 2.337, 10.522], [6.756, 10.362, 6.787], [8.835, 9.25, 5.519], [3.979, 8.801, 13.078], [4.811, 10.428, 11.151], [10.26, 2.956, 9.16], [2.582, 0.539, 6.952], [6.294, 7.138, 7.01], [2.846, 9.009, 10.582], [7.734, 7.048, 6.329], [5.164, 5.552, 13.891], [8.357, 4.553, 10.073], [8.583, 5.586, 11.298], [8.917, 1.796, 13.603], [9.116, 7.088, 11.067], [1.903, 0.875, 10.966], [10.331, 5.324, 7.941], [3.098, 3.231, 10.442], [0.804, 5.019, 10.456], [8.715, 2.982, 9.681], [3.556, 2.083, 19.046], [3.7, 4.014, 6.262], [5.964, 8.713, 9.478], [6.861, 7.84, 18.763], [1.796, 7.507, 22.974], [5.293, 0.824, 24.502], [0.045, 1.138, 22.676], [5.292, 3.632, 24.44], [1.753, 2.486, 20.844], [8.796, 2.257, 22.969], [5.582, 1.333, 19.132], [7.421, 0.224, 19.585], [1.793, 0.825, 24.497], [3.48, 3.747, 20.281], [1.817, 5.008, 20.587], [5.297, 8.885, 24.448], [5.296, 7.508, 22.978], [3.723, 7.309, 18.928], [10.32, 0.091, 19.34], [3.546, 10.173, 24.073], [8.826, 5.159, 20.614], [0.047, 10.175, 24.072], [1.476, 5.424, 13.094], [3.545, 1.139, 22.682], [8.796, 6.072, 24.499], [5.291, 6.071, 24.502], [7.049, 8.916, 22.497], [1.729, 1.117, 19.309], [0.045, 6.391, 22.68], [8.842, 9.551, 16.299], [10.472, 5.325, 18.693], [1.794, 6.071, 24.495], [3.545, 6.392, 22.679], [1.792, 3.632, 24.434], [7.045, 6.392, 22.686], [2.842, 0.777, 16.208], [3.539, 3.661, 22.484], [0.043, 4.921, 24.064], [5.266, 7.771, 20.92], [0.045, 8.912, 22.494], [8.779, 0.77, 17.114], [0.042, 3.973, 20.311], [3.541, 4.921, 24.066], [5.294, 2.257, 22.973], [8.838, 2.557, 20.766], [7.26, 5.359, 18.674], [7.046, 10.174, 24.078], [5.063, 10.184, 20.164], [1.794, 2.256, 22.966], [6.832, 8.994, 20.393], [1.798, 8.883, 24.443], [8.794, 3.633, 24.438], [0.04, 3.662, 22.481], [2.498, 9.279, 16.58], [1.781, 6.397, 19.003], [0.245, 9.046, 20.471], [7.219, 5.867, 12.099], [7.043, 3.666, 22.487], [7.045, 1.142, 22.688], [8.797, 8.884, 24.451], [0.181, 2.536, 18.814], [1.925, 10.271, 20.81], [7.043, 4.922, 24.071], [7.098, 4.019, 20.313], [3.524, 8.894, 20.308], [0.126, 3.789, 14.723], [8.8, 0.826, 24.499], [8.855, 6.631, 19.018], [8.746, 8.044, 20.707], [5.367, 2.579, 20.829], [0.166, 7.738, 19.045], [5.034, 0.713, 14.643], [3.554, 8.915, 22.492], [1.866, 7.678, 20.813], [8.796, 7.511, 22.979], [8.878, 1.502, 18.931], [7.784, 4.221, 15.782], [2.632, 9.8, 18.516], [5.297, 0.95, 17.249], [5.17, 4.959, 20.076], [9.07, 7.659, 17.119], [7.969, 8.602, 11.72], [3.43, 4.449, 16.751], [7.14, 2.68, 18.798], [5.462, 9.242, 14.425], [8.772, 3.625, 14.179], [2.919, 4.646, 18.397], [4.396, 3.047, 15.943], [5.469, 6.352, 18.621], [4.182, 8.696, 15.868], [1.79, 7.3, 17.108], [2.334, 4.904, 15.558], [4.978, 5.413, 16.836], [6.743, 3.706, 13.358], [0.199, 7.433, 16.379], [5.895, 4.375, 15.329], [6.645, 8.342, 13.076], [0.072, 6.349, 15.078]]}, "structure_after_r2SCAN": {"cell_angstrom": [10.5, 10.5, 30.0], "elements": "O O O O O Si O Si O O O O Si O Si O Si O Si O O O O Si O Si Si Si O Si O O O Si O Si Si O Si Si O O Si O O Si O Si O O O O O O O Si Si O O O O Si O O O O O O Si O O Si O Hf O O O O Hf Hf O O Hf O O Hf O O Hf O Hf O O O O O Hf O Hf O O O O O O O Hf O O O Hf Hf Hf O O Hf O Hf Hf O O O Hf Hf Hf O O O O O O Hf Hf Hf O O Hf O O O O O O Hf Sn O O O O O Sn Al O Sn Sn O O Sn O O O O O Al Sn O O", "tags": "00010111010101100110000000010110111000000010110111001100010111111011110112222121121122112121222212112222122121122112121222111122211211121111121211111111111111111111111", "positions_angstrom": [[1.98, 3.914, 8.258], [7.871, 2.614, 8.376], [5.545, 5.747, 6.88], [5.152, 8.083, 10.727], [4.013, 0.08, 6.3], [2.521, 2.285, 11.573], [5.033, 4.905, 11.267], [0.775, 4.611, 12.008], [9.98, 6.447, 5.498], [7.43, 9.896, 15.349], [4.756, 4.007, 8.648], [6.656, 1.046, 12.509], [0.583, 4.335, 8.988], [7.286, 9.462, 10.105], [1.068, 5.408, 14.66], [0.914, 9.46, 9.237], [7.845, 2.907, 6.761], [1.286, 3.096, 12.259], [2.145, 10.329, 9.833], [8.814, 4.104, 6.24], [8.344, 1.584, 5.925], [6.611, 7.559, 8.557], [1.002, 4.284, 5.844], [5.262, 9.753, 6.916], [1.362, 9.98, 6.724], [8.335, 0.04, 6.448], [10.143, 5.045, 6.338], [4.525, 1.737, 15.981], [5.351, 8.254, 6.292], [5.994, 5.174, 12.53], [9.018, 10.276, 12.24], [2.798, 0.661, 8.551], [9.581, 4.765, 12.311], [8.286, 1.209, 12.312], [3.867, 1.937, 12.458], [9.176, 7.733, 6.136], [5.084, 4.227, 7.078], [10.095, 8.07, 7.433], [2.203, 3.553, 6.67], [0.196, 9.522, 7.789], [6.27, 3.27, 6.51], [4.989, 9.603, 8.503], [5.275, 1.428, 11.733], [9.394, 0.018, 7.703], [8.524, 2.117, 10.98], [4.645, 3.732, 10.208], [2.123, 1.965, 6.365], [4.218, 9.181, 11.512], [0.653, 9.602, 15.788], [5.656, 2.529, 10.609], [6.756, 10.362, 6.787], [8.835, 9.25, 5.519], [4.161, 9.211, 13.102], [4.85, 10.592, 10.973], [10.26, 2.956, 9.16], [2.582, 0.539, 6.952], [6.294, 7.138, 7.01], [2.825, 9.143, 10.699], [7.734, 7.048, 6.329], [5.232, 5.81, 13.815], [8.396, 4.61, 10.038], [8.634, 5.686, 11.228], [8.902, 1.924, 13.632], [9.207, 7.182, 11.05], [1.825, 0.996, 10.915], [10.331, 5.324, 7.941], [3.114, 3.317, 10.482], [0.811, 5.042, 10.443], [8.714, 3.021, 9.674], [3.761, 2.61, 19.022], [3.7, 4.014, 6.262], [5.986, 8.733, 9.479], [7.061, 8.365, 18.714], [2.004, 8.08, 22.934], [5.501, 1.397, 24.461], [0.253, 1.71, 22.635], [5.5, 4.204, 24.399], [1.948, 3.038, 20.795], [9.004, 2.83, 22.928], [5.79, 1.868, 19.114], [7.631, 0.768, 19.564], [2.001, 1.397, 24.456], [3.678, 4.29, 20.238], [2.017, 5.559, 20.556], [5.505, 9.457, 24.407], [5.504, 8.081, 22.938], [3.935, 7.833, 18.861], [10.521, 0.648, 19.349], [3.754, 10.745, 24.033], [9.02, 5.713, 20.55], [0.255, 10.747, 24.031], [1.483, 5.579, 13.055], [3.753, 1.711, 22.641], [9.004, 6.644, 24.458], [5.499, 6.643, 24.461], [7.257, 9.489, 22.456], [1.936, 1.648, 19.274], [0.253, 6.963, 22.639], [9.116, 10.055, 16.165], [10.678, 5.855, 18.65], [2.002, 6.643, 24.454], [3.753, 6.964, 22.638], [2.0, 4.204, 24.394], [7.253, 6.965, 22.646], [3.008, 1.206, 16.217], [3.747, 4.233, 22.444], [0.251, 5.493, 24.023], [5.471, 8.317, 20.877], [0.253, 9.484, 22.453], [9.052, 1.223, 17.081], [0.247, 4.51, 20.263], [3.749, 5.494, 24.025], [5.502, 2.829, 22.932], [9.038, 3.112, 20.718], [7.456, 5.889, 18.6], [7.254, 10.747, 24.037], [5.272, 10.716, 20.121], [2.002, 2.829, 22.925], [7.039, 9.529, 20.346], [2.006, 9.455, 24.402], [9.002, 4.205, 24.397], [0.248, 4.235, 22.44], [2.714, 9.703, 16.551], [1.973, 6.928, 18.97], [0.458, 9.582, 20.427], [7.241, 6.032, 11.963], [7.251, 4.238, 22.446], [7.253, 1.714, 22.647], [9.005, 9.456, 24.41], [0.379, 3.069, 18.766], [2.145, 10.82, 20.773], [7.251, 5.494, 24.03], [7.303, 4.558, 20.258], [3.735, 9.429, 20.265], [0.113, 4.085, 14.758], [9.008, 1.398, 24.458], [9.06, 7.176, 18.966], [8.953, 8.594, 20.652], [5.581, 3.139, 20.785], [0.369, 8.277, 18.995], [5.207, 1.137, 14.666], [3.762, 9.487, 22.451], [2.079, 8.225, 20.768], [9.004, 8.083, 22.939], [9.084, 2.027, 18.879], [7.865, 4.49, 15.731], [2.782, 10.26, 18.49], [5.477, 1.432, 17.252], [5.368, 5.502, 20.006], [9.296, 8.174, 17.028], [8.021, 8.66, 11.741], [3.545, 4.903, 16.717], [7.354, 3.208, 18.743], [5.677, 9.671, 14.404], [8.796, 3.786, 14.138], [3.093, 5.153, 18.369], [4.514, 3.475, 15.939], [5.668, 6.871, 18.536], [4.434, 9.135, 15.897], [1.975, 7.726, 17.033], [2.374, 5.184, 15.54], [5.117, 5.866, 16.773], [6.79, 3.923, 13.321], [0.405, 7.865, 16.259], [6.0, 4.755, 15.302], [6.779, 8.458, 13.195], [0.209, 6.706, 15.029]]}, "run_times": ["melt and quench of 2 cells with the learned potential PET-MAD, 64 runs (167 atoms): 3,048 to 6,376 s each on 4 vCPUs (AMD EPYC, Intel Xeon).", "r²SCAN relaxation, 128 runs (167 atoms): 121 to 1,069 s each on 16 vCPUs (AMD EPYC, Intel Xeon).", "HSE06 single point, 2 runs (167 atoms): 649 to 962 s each on 16 vCPUs (Intel Xeon)."]}